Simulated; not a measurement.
{"formula": "RuPt8", "space_group": "I4/mmm", "property": "magnetic ordering temperature, exchange couplings and magnons", "method": {"name": "r²SCAN linear response, with a classical Monte Carlo", "program": "The DFT code and UppASD 6.0.2"}, "notes": ["The spins are turned slightly, with all the electrons free to relax, and the energy is mapped on E = −Σ J e·e over pairs of unit vectors, so a positive J favours parallel spins.", "The Curie–Weiss temperature is much rougher than an ordering temperature, and can have the wrong sign where couplings compete.", "A coupling's neighbours are the number of such pairs that an atom of its first site has, on average.", "An element's sites are numbered as they come in the structure.", "The values leave out spin–orbit coupling.", "The remaining notes are on the crystal's structure and ground state.", "The magnetic orders were compared without spin–orbit coupling, which is strong on Ru, and can change which is lowest.", "r²SCAN can give a metal moments that are too large, or that the real one lacks, and can choose the wrong order."], "caution": "Some of these results are doubtful; see the notes after them.", "values": {"curie_temperature_K": 446, "mean_field_temperature_K": 640, "curie_weiss_temperature_K": 303, "model_keeps_the_order": true, "magnon_bandwidth_meV": 971, "mean_spins_with_what_they_induce_μB": {"Ru": 2.24, "Pt1": 0.42, "Pt2": 0.42}, "chief_couplings": [{"pair": "Pt1–Pt1", "distance_Å": 2.73, "neighbours": 2, "J_meV": 13.0}, {"pair": "Ru–Pt1", "distance_Å": 2.76, "neighbours": 8, "J_meV": 24.3}, {"pair": "Ru–Pt2", "distance_Å": 2.76, "neighbours": 4, "J_meV": 23.0}, {"pair": "Pt1–Pt2", "distance_Å": 2.77, "neighbours": 4, "J_meV": 10.3}, {"pair": "Pt1–Pt2", "distance_Å": 2.81, "neighbours": 2, "J_meV": 9.0}, {"pair": "Pt2–Pt2", "distance_Å": 2.81, "neighbours": 4, "J_meV": 8.9}]}, "structure": {"cell": {"a": 8.353, "c": 3.937}, "sites": [["Ru", "2a", 0, 0, 0], ["Pt", "8h", 0.3364, 0.3364, 0], ["Pt", "8i", 0.3307, 0, 0]], "relaxed_in": "r²SCAN", "starting_structure": "a calculated one, made by putting other elements into a structure from the Materials Project or the Crystallography Open Database and relaxing it with the learned potential PET-OMat"}, "ground_state": {"method": "r²SCAN", "program": "dft", "energy_above_hull_meV_per_atom": 0, "magnetic_order": "ferromagnetic"}, "notes_on_the_results": {"notes": ["In this calculation it is a metal.", "All of one atom's couplings add up to: Ru +276, Pt1 +144, Pt2 +145 meV. The model fades them out between 12 and 24 Å, and each sum is of the faded ones, though the chief couplings are given whole.", "In the model this order is stable against every small turn, so no spiral, canting or other order lies lower.", "Pairs with the small moments of Pt1 and Pt2 carry 97% of the couplings. Such moments change their size as they turn, which the model leaves out, so the temperatures are rough. Couplings that oppose this order cancel 32% of those that favour it. The Monte Carlo's figure is sensitive to errors in that share.", "The magnons are from linear spin-wave theory without anisotropy, and the stiffness D of ħω = Dq² is 282 meV Å². That is an exchange stiffness A of 4.6 pJ/m. But the long waves depend too much on distant couplings for that to be given as a value. The higher magnons would be broadened by the electrons' spin flips.", "The response is on a k-mesh of 648 points, with a smearing of 0.1 eV.", "A metal's distant couplings converge slowly. In our test on 142 metals of up to 16 atoms, by the force theorem, a k-mesh 1.5 times as fine, with the couplings faded out by 36 Å, changed the mean-field temperature by a median 1%. It changed those stiffnesses and magnon speeds that we would give as values by a median 3%, and one in ten by over 14%, and it reversed the order's stability against small turns in 9 of the metals."]}, "run_times": {"this_property": ["r²SCAN single point (9 atoms, 160 k-points, spin-polarised, light settings): 11 s on 4 vCPUs (AMD EPYC).", "r²SCAN single point with exchange couplings (9 atoms, 648 k-points, spin-polarised): 13 min on 8 vCPUs (Intel Xeon).", "UppASD, classical Heisenberg Monte Carlo temperature scan with the model's ground state and spin waves (9 spins and 17,118 couplings per cell, supercells of some thousands of spins): 15 min on 4 vCPUs (AMD EPYC).", "Together these used 2.8 vCPU-hours."]}}